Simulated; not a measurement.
{"formula": "Li2Y2PaSe6", "space_group": "C2/m", "property": "refractive index and optical absorption", "method": {"name": "r²SCAN+rVV10 by independent particles, moved to HSE06's gap, without excitons, local fields, phonons or spin–orbit coupling", "program": "dft", "known_error": "We have no test on magnets, and in our tests on 54 other crystals with direct gaps over 1.2 eV, it missed the refractive index measured below the gap by 3% on average."}, "notes": ["Spin–orbit coupling, which is left out, splits a partly filled f shell, and may change the gap and this spectrum markedly.", "The onsets share the error of HSE06's gap. We have no test on such magnets, and in our tests on four magnetic dioxides of actinides HSE06 missed the measured gap by 0.3 eV on average.", "Coordinates of k are in the reciprocal axes of the conventional cell.", "The remaining notes are on the crystal's structure and ground state.", "Few compounds of Pa have been made, so a missing competing phase is likelier than usual.", "A partly filled 5f shell has several states in r²SCAN, and a calculation can end in one that is up to 0.1 eV per atom above the lowest, with another gap and another ranking of the magnetic orders.", "r²SCAN puts the filled 5f levels of protactinium too high and the empty ones too low, so the real gap may be much wider than r²SCAN's.", "With spin–orbit coupling a gap in r²SCAN+rVV10 is usually too narrow, so it needn't be nearer the real one than the gap without.", "r²SCAN+rVV10 can choose the wrong magnetic order, or give one to a crystal that really has none."], "caution": "Some of these results are doubtful; see the notes after them.", "structure": {"cell": {"a": 7.098, "b": 12.267, "c": 6.821, "beta": 110.24}, "sites": [["Li", "4g", 0, 0.1692, 0], ["Y", "4h", 0, 0.3348, 0.5], ["Pa", "2c", 0, 0, 0.5], ["Se", "4i", 0.2459, 0, 0.2482], ["Se", "8j", 0.2475, 0.1684, 0.7511]], "relaxed_in": "r²SCAN+rVV10", "starting_structure": "a calculated one from the Alexandria database"}, "values": {"refractive_index_at_long_wavelengths": 2.4, "electronic_permittivity": 5.78, "refractive_index_at_589_nm": 2.62, "refractive_index_at_589_nm_by_polarisation": {"nearly perpendicular to the ab plane": 2.43, "at 4° from a": 2.71, "along b": 2.71}, "birefringence_at_long_wavelengths": 0.154, "birefringence_at_589_nm": 0.282, "abbe_number": null, "onset_of_direct_absorption_at_1_per_μm_eV": 1.88, "onset_above_band_gap_eV": 0.09, "onset_of_direct_absorption_at_10_per_μm_eV": 4.1, "direct_absorption_at_589_nm_per_μm": 2.8, "efficiency_of_an_ideal_solar_cell_0.5_μm_thick_by_direct_absorption_percent": 20.8}, "ground_state": {"method": "r²SCAN+rVV10", "program": "dft", "energy_above_hull_meV_per_atom": 31, "magnetic_order": "ferromagnetic", "kind_of_order_is_decided_in_this_method": false}, "notes_on_the_results": {"notes": ["Every transition is moved up by 1.28 eV, which makes the least direct gap 1.80 eV, as in HSE06. That is also its band gap, to within 0.02 eV.", "The transition across r²SCAN+rVV10's least direct gap, at the zone-boundary point k = (0, 1, 0), is weak: its Kane energy 2|p|²/m is 0.04 eV, as a mean over polarisations. The first transition at that point whose mean Kane energy is 1 eV or more lies 2.42 eV higher.", "Some polarisation reaches 1 per μm at 1.85 eV, and at 2.07 eV all of them do, a spread of 0.22 eV. The first polarisation lies at 3° from a and the last at 10° from c, 77° apart.", "Up to 9 eV, the mean ε₂, smoothed by 0.1 eV, has peaks of 0.90 at 2.2 eV, 9.0 at 5.0 eV and 10 at 7.4 eV.", "Light of 589 nm lies above the direct gap, so the index there is the real part of a complex one, which we haven't tested and which can change fast with the wavelength. The mean index doesn't rise from 656 nm to 486, where it is 2.59 and 2.50, so it has no Abbe number.", "Sunlight (AM1.5G) offers 19.8 mA/cm² above the band gap of 1.79 eV, of which a film 500 nm thick on a mirror, with no reflection at its front, absorbs 15.2. With only the radiative loss of a perfect absorber with that gap, a film's efficiency would be 20.8%. That is as uncertain as the absorption near the edge.", "The shift exceeds the gap that it corrects, so the strength of the absorption near the edge is uncertain. Where that absorption is strong, the index is uncertain too, even at long wavelengths. In a magnet one shift for all transitions is crude, and those within an ion's own shell, which colour many such crystals, are missing. With Pa, spin–orbit coupling could lower the edge by anything from almost nothing to about 1.2 eV, and no value from this spectrum is corrected for that. If p, d or f levels of Pa form a band edge, spin–orbit coupling mixes them, which can brighten a weak or forbidden transition, though not one that parity forbids, and can shrink the spread between polarisations. r²SCAN+rVV10 misplaces the f levels of Pa, so the transitions from or to them are unreliable.", "The remaining notes are on the crystal's structure and ground state.", "The ground state's moments on protactinium are the spins alone, without the orbital moments that spin–orbit coupling brings. The real moments on protactinium, and their order, may be quite different, or they may vanish.", "The magnetic order is undecided, since the lowest states are too close to rank with confidence.", "The gap depends on the order: in r²SCAN+rVV10 and on the same k-points, another state, with opposed spins and no net moment, has a gap that is 0.05 eV wider."]}, "run_times": {"this_property": ["HSE06 single point with band energies, 2 runs (11 atoms, 3×3×3 k-mesh, bands at 5 k-points, spin-polarised): 2.1 to 4.8 min each on 16 vCPUs (Intel Xeon).", "PBEsol+U single point, 2 runs (11 atoms, 12 k-points, spin-polarised): 12 s to 2.3 min each on 4 vCPUs (Intel Xeon).", "PBEsol+U search for the lowest filling of the orbitals (11 atoms, 12 k-points, spin-polarised, light settings): 15 s on 4 vCPUs (Intel Xeon).", "r²SCAN+rVV10 single point with independent-particle optics, 2 runs (11 atoms, 162 k-points, spin-polarised): 91 s (1 k-point for the optics, 39 empty bands) and 15 min (73 empty bands, k·p interpolation between the k-points) on 16 vCPUs (Intel Xeon).", "Together these used 6.5 vCPU-hours."]}}